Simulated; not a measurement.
{"formula": "Rb2CdNp2Se6", "space_group": "C2/m", "property": "effective masses", "method": {"name": "r²SCAN+rVV10 without spin–orbit coupling or phonons, as the bare bands' conductivity masses, averaged over each edge's carriers at 300 K", "program": "The DFT code and BoltzTraP2 26.3.1", "known_error": "We have no test on magnets or on bands as narrow as its electrons', whose masses depend strongly on the functional, and whose real carriers often hop as small polarons."}, "notes": ["A carrier's mass is the harmonic mean over directions.", "The distance to the next band is the least at one k-point, among the states within 0.1 eV of the edge.", "The moments are held in their order, which a real crystal may have lost at 300 K. Another order, even of nearly the same energy, can halve or double a heavy mass.", "Values are capped at 50 mₑ. A heavier mass is only rough, and the interpolation's noise can make it far too light.", "In reality an actinide's 5f bands are much changed by spin–orbit coupling and by correlation, which are left out, so the figures for any edge that is made of them are only a rough guide.", "The remaining notes are on the crystal's structure and ground state.", "A partly filled 5f shell has several states in r²SCAN, and a calculation can end in one that is up to 0.1 eV per atom above the lowest, with another gap and another ranking of the magnetic orders.", "The ground state's moments on neptunium are the spins alone, without the orbital moments that spin–orbit coupling brings. The real moments on neptunium, and their order, may be quite different, or they may vanish.", "r²SCAN puts the filled 5f levels of neptunium too high and the empty ones too low, so the real gap may be much wider than r²SCAN's.", "r²SCAN+rVV10 can choose the wrong magnetic order, or give one to a crystal that really has none."], "caution": "Some of these results are doubtful; see the notes after them.", "values": {"electron_mass_mₑ": 37, "electron_masses_by_direction_mₑ": {"along a": 17, "along b": 46, "normal to the ab plane": "over 50"}, "electron_density_of_states_mass_mₑ": 13, "effective_density_of_conduction_states_at_300_K_per_cm3": 1.1e+21, "distance_to_the_next_conduction_band_of_its_spin_eV": 0.16, "hole_mass_mₑ": 2.3, "hole_masses_by_direction_mₑ": {"along a": 0.85, "along b": 8.0, "normal to the ab plane": "over 50"}, "hole_density_of_states_mass_mₑ": 4.5, "effective_density_of_valence_states_at_300_K_per_cm3": 2.4e+20, "distance_to_the_next_valence_band_of_its_spin_eV": 0.01}, "structure": {"cell": {"a": 7.19, "b": 12.37, "c": 8.349, "beta": 105.65}, "sites": [["Rb", "4g", 0, 0.162, 0], ["Cd", "2c", 0, 0, 0.5], ["Np", "4h", 0, 0.3333, 0.5], ["Se", "4i", 0.2721, 0, 0.3092], ["Se", "8j", 0.2337, 0.1711, 0.6945]], "relaxed_in": "r²SCAN+rVV10", "starting_structure": "a calculated one from the Alexandria database"}, "ground_state": {"method": "r²SCAN+rVV10", "program": "dft", "energy_above_hull_meV_per_atom": 51, "magnetic_order": "antiferromagnetic"}, "notes_on_the_results": {"notes": ["Electrons: 17.1 mₑ along a, 45.5 along b and 3000 normal to the ab plane, with a harmonic mean of 37.1. Their density-of-states mass, with all bands and valleys, is 12.6 mₑ. At the edge's own wavevector, the next band of its spin lies 0.22 eV higher. Among the states within 0.1 eV of the edge, that vertical distance falls to about 0.16 eV.", "Holes: 0.85 mₑ along a, 8.00 along b and 170 normal to the ab plane, with a harmonic mean of 2.30. Their density-of-states mass, with all bands and valleys, is 4.53 mₑ. At the edge's own wavevector, the next band of its spin lies 0.15 eV lower. Among the states within 0.1 eV of the edge, that vertical distance falls to about 0.01 eV.", "The gap of these bands, 0.91 eV, is well under HSE06's, 2.02, so their edges may be other states than the real ones, or have other shapes.", "The magnetic cell is twice as large as the crystal's primitive cell. That folds the bands, so the next band can be the same one, brought from another wavevector."]}, "run_times": {"this_property": ["r²SCAN+rVV10 single point with band energies, 6 runs (22 atoms, 147 k-points, spin-polarised): from 7.0 min (bands at 1 k-point) to 19 min (bands at 253 k-points) on 32 vCPUs (Intel Xeon), summing to 77 min.", "BoltzTraP2, band interpolation and Boltzmann transport (22 atoms, 24 bands, 406 irreducible k-points): 7 s on 4 vCPUs (AMD EPYC).", "Together these used 41 vCPU-hours."]}}